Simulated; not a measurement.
{"formula": "Ag5BiF8", "space_group": "I-4m2", "property": "Pockels effect", "method": {"name": "r²SCAN perturbation theory for χ⁽²⁾, the Raman tensors, the Born charges and the vibrations at Γ, in a clamped cell at 0 K and at low optical frequency", "program": "The DFT code, with our own scripts for combining those by Veithen, Gonze and Ghosez's formula", "known_error": "In our tests on ten bulk crystals with gaps over 1.5 eV in r²SCAN, a main entry was typically 16% from the measured one and 0.6 to 1.3 times it, but three or four times off against films of AlN and GaN, and other entries were rougher."}, "notes": ["r is in Voigt's notation, with x, y and z along a, b and c. Symmetry gives the entries that aren't listed, and all change sign in the inverted crystal.", "Each largest value is over all polarisations of the light and directions of the field. The field's sense, which isn't given, is the one that makes r positive, and its parts' signs follow that.", "A field E changes the refractive index n by −n³rE/2.", "A direction in square brackets is a lattice vector's.", "The tests that give the known error had no compound of Bi.", "The values leave out spin–orbit coupling.", "The remaining notes are on the crystal's structure and ground state.", "r²SCAN puts Cu's and Ag's filled d levels too high, so such a compound's gap is typically 1 to 2 eV too narrow, and can close."], "values": {"largest_r_pm_per_V": 0.56, "largest_n3r_pm_per_V": 4.14, "largest_n3r_over_the_permittivity_along_the_field_pm_per_V": 0.35, "of_the_largest_r": {"light_polarised": "along [101]", "field": "at θ = 83° from z and φ = 180° from x", "electrons_part_pm_per_V": 0.49, "ions_part_pm_per_V": 0.07, "clamped_permittivity_along_the_field": 12.0, "vibrations_that_give_most": [{"frequency_cm-1": 183, "part_pm_per_V": -0.44, "kinetic_energy": "80% on F and 11% on Ag"}, {"frequency_cm-1": 221, "part_pm_per_V": 0.3, "kinetic_energy": "88% on F"}, {"frequency_cm-1": 195, "part_pm_per_V": -0.27, "kinetic_energy": "84% on F and 15% on Ag"}]}, "r_pm_per_V": {"r51": 0.56, "r13": -0.13}, "electrons_parts_pm_per_V": {"r51": 0.53, "r13": 0.56}, "ions_parts_pm_per_V": {"r51": 0.03, "r13": -0.69}, "refractive_indices_for_light_polarised": {"across c": 1.917, "along c": 1.978}}, "structure": {"cell": {"a": 7.478, "c": 7.419}, "sites": [["Ag", "2a", 0, 0, 0], ["Ag", "8i", 0.249, 0, 0.328], ["Bi", "2c", 0, 0.5, 0.25], ["F", "8i", 0.2051, 0, 0.6539], ["F", "8i", 0.3168, 0, 0.0143]], "relaxed_in": "r²SCAN", "starting_structure": "a calculated one from the Alexandria database"}, "ground_state": {"method": "r²SCAN", "program": "dft", "energy_above_hull_meV_per_atom": 7, "magnetic_order": "none"}, "notes_on_the_results": {"notes": ["The electrons' response keeps r²SCAN's own gap, which is about 1.8 eV on its k-mesh, though a mesh can miss the band edges. The cell is clamped, as above its acoustic resonances, so the part that a piezoelectric strain adds is left out.", "An assumed error of 0.06 eV/Å² in the force constants could change the largest r by about 0.10 pm/V.", "The product n³r is largest for about the same light and field as r.", "The ratio of n³r to the clamped permittivity along the field is largest for about the same light and field as r.", "The remaining notes are on the crystal's structure and ground state.", "Another structure of this formula, one built by analogy with a form of TlAg₅F₈, in space group I-4, lies 6 meV per atom below the crystal."]}, "run_times": {"this_property": ["r²SCAN DFPT Raman tensors and χ⁽²⁾ with their ground state (14 atoms, 4×4×4 k-mesh, further k-points of its own for the field's response): 2.9 min on 16 vCPUs (Intel Xeon).", "r²SCAN DFPT Γ-point phonons, permittivity and Born charges with their ground state (14 atoms, 72 k-points, further k-points of its own for the field's response): 2.1 min on 16 vCPUs (Intel Xeon).", "Together these used 81 vCPU-minutes."]}}